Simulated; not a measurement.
{"what": "Modifying a surface, as before an etch: OH replaced by F, on a rearranged form of hydroxylated hexagonal La₂O₃(0001), with OH", "coverage": "12 exchanges in the cell, which is 10.0 per nm², or 4/3 for each (1×1) cell of the unreconstructed face", "series": "The coverage changes, through 1, 3, 6, 9 and 12 in the cell.", "method": "Plane-wave PAW DFT in our DFT code, with a smooth cutoff centred on 570 eV, a Γ-centred 2×2 mesh, a dipole correction, and Gaussian smearing of 0.02 eV, extrapolated to zero. Slabs and gases were relaxed in r²SCAN+rVV10. RPBE, rev-vdW-DF2 and HSE06 are single points on the r²SCAN+rVV10 structures and lattice, and of those only rev-vdW-DF2 has dispersion. The cell keeps the untreated lattice, so a modified layer can be strained. Energies have no zero-point, thermal or spin–orbit terms, and none is a barrier. Each slab's energy had a search for lower electronic states, spin-polarised ones included (a lighter one in HSE06). Each gas is the lowest of a few shapes, in each functional's own lowest spin, which needn't be the measured ground state.", "starting_surface": "La₃₆H₁₂O₆₀, over 120.3 Å². The slab was cut from the bulk crystal, with 2 layers of five planes, of which the lowest is held. Water was split on it, at places that were sought with the learned potential PET-MAD and ranked in r²SCAN+rVV10. Its top layer is an oxyhydroxide, with one OH in twelve buried. Its back is bare and relaxed. The ending has many forms. This is the lowest that a search found in this cell, and an adsorbate may bring about a lower one. All that, and any count in its name, describes the surface as it was first made. A further search with nothing added, on learned potentials and then in DFT, found a rearranged form, which is the start here. Its energy against the first, in eV a cell, is -0.18 in r²SCAN+rVV10, +0.01 in RPBE and -0.14 in rev-vdW-DF2. Back bonds broken: none. New ones: none. A real surface needn't have this form.", "search": "Basin hopping with short anneals, on the learned potentials PET-MAD-XS and PET-MAD-S (1.6), which have no spin, tried 15,759 structures, with the added atoms on the surface, in its bonds and beneath it. From the lowest, 400 more were tried on another learned potential. The lowest from a search that began on the surface as it was first made was a start and a candidate too. The lowest structures with other added elements were also tried here, first on a learned potential. The surface's own atoms could move, but none was added or lost beyond the exchange, which fixes only the net composition. A structure didn't count if a molecule had come off (but for a hydride that hydrogen bonds hold), if two like added atoms had bonded, if one lay among the held atoms, or if it stood over 6 Å above the starting top. DFT calculated 22 of them and relaxed 18, with PET-MAD-S choosing the optimiser's steps. The lowest in this cell needn't be the real surface's form, nor one that it can reach.", "known_errors": "This surface's values haven't been checked against measurements. On elemental metals, r²SCAN+rVV10 overbound 14 measured adatoms by a mean 12% of their bonds (0.41 eV), and RPBE erred by 5%. Against nine measured enthalpies of reactions among main-group gases, the bare electronic energies were off by a mean 2% (0.16 eV) in r²SCAN+rVV10, 8% in RPBE, 5% in rev-vdW-DF2 and 2% in HSE06. Against four of tungsten's fluorides, which also lack spin–orbit coupling, r²SCAN+rVV10 overbound by a mean 7% (0.9 eV). Removal energies haven't been checked against measurements, and aren't etch rates. They can jump by several eV between coverages, with how well the hole heals. Of about 1,600 whose remaining atoms another calculation also reached, a fifth were over 10% lower with the rest in its lowest known form. RPBE's removal energies can be far below the others'. In one test each on Si, TiN and HfO₂, relaxing the slabs in RPBE at its own volume raised them by 1, 5 and 19% (up to 0.65 eV), which closed under a fifth of that difference. A second search, twice as hard and from another seed, ended over 0.05 eV a cell above or below the first in 3 of 78 plain overlayers, and in 33 of 76 rebuilt layers. Those 33 differed by a median 3% of the mean reaction energy (0.04 eV), and four by over 10%. On the same structures and one k-point, VASP differed from our DFT code by a mean 0.7% in both 173 reaction energies (0.01 eV) and 100 removal energies (0.03 eV). Lower structures can still have been missed. A rebuilt layer's shift of levels depends on the structure that its search ended in, which all the methods share. In 76 such layers a second search moved it by a mean 22% (0.24 eV) in r²SCAN+rVV10, and by up to 2 eV, with a change of sign. It moved 78 plain overlayers' shifts by a mean 4%, and seven of those by 0.05 to 0.5 eV.", "lowest_structure_in_r²SCAN+rVV10": "Back bonds broken in the cell, besides those of the atoms that were exchanged: 0. Added atoms that lie beneath a neighbour: 1. New bonds among the surface's own atoms: 1 La–O. These changes count from a shifted, turned or mirrored copy of the starting surface, which is nearer to this structure.", "reaction_energies_eV (negative is downhill)": [{"reaction": "OH(surface) + HF(g) → F(surface) + H₂O(g)", "mean_from_the_starting_surface": {"r²SCAN+rVV10": -0.79, "RPBE": -0.84, "rev-vdW-DF2": -0.75, "HSE06": -0.81}, "methods_on_its_sign": "they agree", "mean_from_9_to_12_in_the_cell": {"r²SCAN+rVV10": -0.68, "RPBE": -0.76, "rev-vdW-DF2": -0.64, "HSE06": -0.71}}, {"reaction": "OH(surface) + 1/2 F₂(g) → F(surface) + 1/2 O₂(g) + 1/2 H₂(g)", "mean_from_the_starting_surface": {"r²SCAN+rVV10": -1.12, "RPBE": -1.18, "rev-vdW-DF2": -1.03, "HSE06": -1.1}, "methods_on_its_sign": "they agree"}], "taking_off_an_atom": {"about": "The energy to take one atom of the surface into the gas, alone or with ligands from within 5 Å. PET-MAD-S ranked up to 12 unlike atoms that have enough within that reach, mostly with only their own and the nearest others, and DFT relaxed what the easiest of those left behind. That had no further search, so each value is an upper bound on its reaction's energy in this cell. A lone atom was taken from a modified site. Bonds and moves are net changes, since a like atom can drop into the hole. Only these products were tried.", "from_this_surface": [{"leaves_as": "LaF₃(g)", "its_unpaired_electrons_in_r²SCAN+rVV10": 0, "energy_eV": {"r²SCAN+rVV10": 6.37, "RPBE": 3.15, "rev-vdW-DF2": 5.53, "HSE06": 4.93}, "methods_on_the_sign": "they agree", "bonds_cut": {"La–O": 3, "La–F": 7}, "net_bonds_gained_by_the_rest": {"La–F": 2}, "its_ligands": "It had 3 of its 3 ligands already.", "atoms_tried": 9, "largest_move_of_the_rest_Å": 0.88}]}, "the_modified_layer": {"about": "All in r²SCAN+rVV10, as means over each group. For the surface's own atoms, two numbers are the values before and after the modification. Bonds are judged by distance. A back bond joins two of the starting surface's atoms, other than H and terminal groups, and counts as broken once it's 25% longer or another atom has gone into it. ICOHP (more negative for a stronger covalent bond, and not a bond energy) and the bond order ICOBI come from our DFT code's own, still provisional projection, and compare only between bonds of the same elements. Bader's charges are left out where their basins are in doubt. Löwdin's depend on the projection, and show only trends.", "added_atoms": [{"atoms": "7 F, bonded to 3 La", "height_over_those_Å": 1.0, "Bader_charge_e": -0.82, "Löwdin_charge_e": -0.46, "F–La": {"length_Å": 2.517, "range_Å": [2.39, 2.77], "ICOHP_eV": -2.52, "ICOBI": 0.28}}, {"atoms": "3 F, bonded to 3 La", "height_over_those_Å": 1.27, "Bader_charge_e": -0.81, "Löwdin_charge_e": -0.47, "F–La": {"length_Å": 2.521, "range_Å": [2.4, 2.75], "ICOHP_eV": -2.52, "ICOBI": 0.29}}, {"atoms": "1 F, bonded to 3 La, with at least one of those over 0.6 Å above it", "height_over_those_Å": 0.49, "Bader_charge_e": -0.84, "Löwdin_charge_e": -0.47, "F–La": {"length_Å": 2.577, "ICOHP_eV": -2.09, "ICOBI": 0.23}}, {"atoms": "1 F, bonded to 2 La", "height_over_those_Å": 1.28, "Bader_charge_e": -0.81, "Löwdin_charge_e": -0.47, "F–La": {"length_Å": 2.408, "ICOHP_eV": -3.21, "ICOBI": 0.37}}], "lowest_and_highest_added_atom_over_the_starting_top_Å": [-4.32, -1.07], "mean_distance_to_the_nearest_like_added_atom_Å": {"F": 2.88}, "the_surface's_atoms": [{"atoms": "5 La, bonded to 1 F of the added atoms", "rise_Å": 0.0, "Bader_charge_e": [2.1, 2.11], "change_of_Löwdin_charge_e": 0.0, "back_bonds_an_atom": {"before": 6.8, "kept": 6.0, "lost_in_the_exchange": 0.8, "new": {"O": 0.2}}, "kept_back_bonds": {"to": "O", "length_Å": [2.466, 2.473], "ICOHP_eV": [-3.34, -3.36], "ICOBI": [0.464, 0.465]}}, {"atoms": "7 La, bonded to 3 F of the added atoms", "rise_Å": -0.02, "Bader_charge_e": [2.14, 2.19], "change_of_Löwdin_charge_e": 0.1, "back_bonds_an_atom": {"before": 6.7, "kept": 3.6, "lost_in_the_exchange": 3.1}, "kept_back_bonds": {"to": "O", "length_Å": [2.465, 2.439], "ICOHP_eV": [-3.4, -3.64], "ICOBI": [0.487, 0.53]}}, {"atoms": "1 La, bonded to 4 F of the added atoms", "rise_Å": 0.07, "Bader_charge_e": [2.17, 2.23], "change_of_Löwdin_charge_e": 0.1, "back_bonds_an_atom": {"before": 7.0, "kept": 3.0, "lost_in_the_exchange": 4.0}, "kept_back_bonds": {"to": "O", "length_Å": [2.434, 2.467], "ICOHP_eV": [-3.68, -3.51], "ICOBI": [0.52, 0.504]}}, {"atoms": "1 La, bonded to 5 F of the added atoms", "rise_Å": -0.07, "Bader_charge_e": [2.14, 2.24], "change_of_Löwdin_charge_e": 0.12, "back_bonds_an_atom": {"before": 8.0, "kept": 3.0, "lost_in_the_exchange": 5.0}, "kept_back_bonds": {"to": "O", "length_Å": [2.677, 2.525], "ICOHP_eV": [-2.08, -2.87], "ICOBI": [0.311, 0.425]}}], "broken_back_bonds_in_the_cell": 0}, "levels_eV": {"about": "The edges are the highest filled and lowest empty levels on the mesh, from the vacuum over the top face. The whole slab's are often states of its untreated back, so the upper half's take only levels with a third or more of their weight above about the starting slab's middle, and can jump by 1 eV or more as a level crosses that share. They are a thin slab's, which may be surface states, and aren't the bulk's ionisation energy or electron affinity.", "edges": {"r²SCAN+rVV10": {"before": {"whole_slab": [-4.64, -0.8], "upper_half": [-4.64, -0.8]}, "after": {"whole_slab": [-6.08, -1.85], "upper_half": [-6.08, -1.85]}}, "HSE06": {"before": {"whole_slab": [-5.26, -0.8], "upper_half": [-5.26, -0.8]}, "after": {"whole_slab": [-6.72, -1.46], "upper_half": [-6.72, -1.35]}}}, "rise_of_the_vacuum_level_over_the_held_atoms'_potential": {"r²SCAN+rVV10": 1.44, "RPBE": 1.38, "rev-vdW-DF2": 1.43, "HSE06": 1.45}}, "other_structures": {"others_that_r²SCAN+rVV10_relaxed_to_within_0.01_to_0.2_eV_a_cell": 4, "some_with_other_sites_or_bonds (which needn't be the next lowest)": [{"r²SCAN+rVV10_energy_above_this_one_eV_a_cell": 0.19, "added_atoms": "10 F bonded to 3 La; 2 F bonded to 2 La. Broken bonds of the surface's own: 0. New ones: 3."}]}, "structure": {"about": "Relaxed in r²SCAN+rVV10, in Cartesian Å, and without its 45 deepest atoms.", "cell": [[11.786, 0.0, 0.0], [-5.893, 10.207, 0.0], [0.0, 0.0, 32.0]], "added": ["F 1.79 10.16 13.21", "F -0.09 6.90 13.20", "F 3.77 6.72 13.16", "F -3.67 6.68 13.13", "F -1.97 3.71 13.12", "F 4.08 0.03 13.11", "F 2.01 3.52 13.06", "F 7.48 2.56 12.55", "F 5.88 5.28 12.49", "F -4.31 9.26 12.42", "F 6.34 3.71 10.17", "F -5.69 10.09 9.96"], "others": ["La 1.94 7.98 12.15", "La -2.03 8.04 11.98", "La -0.02 4.44 11.92", "La 9.55 1.28 11.85", "La 5.75 7.67 11.84", "La 5.89 0.94 11.79", "La 2.14 1.32 11.76", "La 8.12 4.74 11.72", "La 3.69 4.66 11.71", "O -0.06 2.06 11.63", "O 4.00 9.16 11.52", "O 4.21 2.44 11.41", "O 1.67 5.88 11.17", "O 0.01 8.81 11.15", "O -1.65 5.93 11.07", "O 7.79 0.59 10.33", "O 7.48 6.89 10.30", "O 4.34 6.52 10.27", "O 9.50 3.28 10.24", "O -2.37 10.12 10.23", "O 1.96 3.31 10.02", "La 3.94 9.07 8.81", "La 0.02 2.28 8.79", "La -0.02 9.16 8.75", "La 2.04 5.58 8.75", "La 3.81 2.23 8.73", "La -2.01 5.62 8.69", "La -3.91 9.03 8.68", "La 7.90 2.29 8.67", "La 5.92 5.73 8.65", "O 1.94 7.94 8.26", "O -0.02 4.56 8.14", "O -1.89 7.89 8.10", "O 5.83 1.15 8.10", "O 9.87 1.07 8.09", "O 3.95 4.49 8.06", "O 1.91 1.12 8.00", "O 5.83 7.99 7.99", "O 7.88 4.58 7.97"]}, "run_times": ["r²SCAN+rVV10 relaxation of the starting surface in our DFT code, with other functionals' single points, 2 runs (108 atoms): 783 to 1,994 s each on 16 vCPUs (AMD EPYC, Intel Xeon).", "r²SCAN+rVV10 relaxations of a gas in our DFT code, with other functionals' single points, 6 runs (2 to 4 atoms): 29 to 1,851 s each on 8 vCPUs (AMD EPYC, Intel Xeon).", "r²SCAN+rVV10 relaxations with the treatment undone, in our DFT code (108 atoms): 1,415 s on 16 vCPUs (Intel Xeon).", "HSE06 single points in our DFT code, from r²SCAN+rVV10's states, 2 runs (96 to 108 atoms): 1,208 to 3,283 s each on 32 vCPUs (AMD EPYC 9755, Intel Xeon).", "basin hopping on the learned potentials PET-MAD-XS and PET-MAD-S (1.6), 3 runs (96 atoms): 2,677 to 3,807 s each on 16 vCPUs (AMD EPYC).", "random changes to structures, with no calculation, 2 runs: 7 to 8 s each on 4 vCPUs (AMD EPYC).", "relaxations with a learned potential, and not DFT, 4 runs (96 atoms): 2 to 20 s each on one shared H100.", "r²SCAN+rVV10 relaxations of a coverage's candidates in our DFT code, with other functionals' single points (96 atoms): 5,979 s on 16 vCPUs (Intel Xeon).", "r²SCAN+rVV10 relaxations of the surfaces that products leave behind, in our DFT code, with other functionals' single points (92 atoms): 2,350 s on 16 vCPUs (AMD EPYC 9755)."]}